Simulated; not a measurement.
{"formula": "Li2ErYSe4", "space_group": "P2/m", "property": "relaxed structure and formation energy", "method": {"name": "r²SCAN", "program": "our DFT code", "known_error": "On compounds of trivalent lanthanides with 4f in the core in our tests, it missed measured volumes by 1.5% and five formation enthalpies by 0.1 eV per atom on average. Its competing phases and elements may have used any of our builds. Put on one zero, their energies agreed within 0.13 meV per atom in nine of ten, but about one magnetic run in fifty ended in another state."}, "notes": ["A learned potential took the relaxation's first steps, and DFT finished it. No distortion of lower symmetry was looked for, except any that an order of spins or orbitals brings, so the crystal may be unstable against one.", "The hull is built from a list of measured and predicted phases of these elements, in the same method. Most of those were relaxed by a learned potential and then loosely by DFT, which in a few left the potential's cell as it was.", "A label such as Li1 counts that element's sites, in the structure's order.", "The formation energy is relative to bcc Li, hcp Er (taken without spin, though weak 5d moments would lower that metal by about 20 meV per atom in r²SCAN with 4f frozen), hcp Y (ferromagnetic in r²SCAN, unlike the real metal; the moments lower that metal by about 40 meV per Y atom) and trigonal Se.", "Our list of phases has no other structure of this formula, so none was compared.", "Er is calculated as trivalent, with its 4f electrons held in the core, so their moment and levels are left out. Its PAW file is pslibrary's, regenerated with an added f projector that was set by agreement with VASP.", "Holding 4f in the core leaves false steps in formation energy from one lanthanide to the next. The energy above the hull mostly cancels these steps. A frozen 4f shell overstates the lanthanides' contraction. In our r²SCAN tests against measured cells, insulators' volumes were typically 2% too large with Pr or Nd and 1 to 2% too small with Dy to Tm, against 0.5% too large with Y, La or Lu.", "The gap in r²SCAN is usually too narrow, but the 4f levels that are left out, above all Pr's and Tb's, can really lie inside a wide gap, and make the real one narrower still."], "structure": {"cell": {"a": 6.891, "b": 4.041, "c": 7, "beta": 109.79}, "sites": [["Li", "1a", 0, 0, 0], ["Li", "1f", 0, 0.5, 0.5], ["Er", "1e", 0.5, 0.5, 0], ["Y", "1g", 0.5, 0, 0.5], ["Se", "2m", 0.2501, 0, 0.7525], ["Se", "2n", 0.2488, 0.5, 0.2472]], "relaxed_in": "r²SCAN", "before_relaxation": {"source": "a calculated one from the Alexandria database", "space_group": "P2/m", "cell": {"a": 6.901, "b": 4.056, "c": 7.022, "beta": 109.78}, "sites": [["Li", "1a", 0, 0, 0], ["Li", "1f", 0, 0.5, 0.5], ["Er", "1e", 0.5, 0.5, 0], ["Y", "1g", 0.5, 0, 0.5], ["Se", "2m", 0.248, 0, 0.7517], ["Se", "2n", 0.2469, 0.5, 0.2471]]}}, "values": {"formation_energy_eV_per_atom": -1.961, "energy_above_hull_meV_per_atom": 0, "band_gap_eV": 2.0, "gap_is_direct": false, "least_direct_gap_eV": 2.01, "density_g_per_cm3": 5.31, "volume_Å3_per_atom": 22.92, "magnetic_order_without_4f_moments": "none", "dimensions_of_bonding": 3, "is_polar": false, "nearest_neighbours_Å": {"Er–Se": 2.83, "Li–Se": 2.83, "Y–Se": 2.85}, "neighbours": {"Li1": "6 Se at 2.83 Å [LiSe₆ octahedron]", "Li2": "6 Se at 2.85 Å [LiSe₆ octahedron]", "Er": "6 Se at 2.83 Å [ErSe₆ octahedron]", "Y": "6 Se at 2.85 Å [YSe₆ octahedron]", "Se1": "3 Li (1 at 2.83 and 2 at 2.85 Å), 2 Er at 2.83 Å and 1 Y at 2.85 Å", "Se2": "3 Li (2 at 2.83 and 1 at 2.85 Å), 1 Er at 2.83 Å and 2 Y at 2.85 Å"}, "shortest_distances_of_other_pairs_Å": {"Li–Er": 3.99, "Li–Y": 3.99}, "lowest_mixture_of_other_formulas": [{"formula": "LiErSe2", "space_group": "R-3m", "share_of_atoms": 0.5, "formation_energy_eV_per_atom": -1.961, "structure_is_from": "the Materials Project"}, {"formula": "LiYSe2", "space_group": "R-3m", "share_of_atoms": 0.5, "formation_energy_eV_per_atom": -1.961, "structure_is_from": "the Materials Project"}], "energy_above_that_mixture_meV_per_atom": 0}, "notes_on_the_results": {"notes": ["Through its 6 Se, Li1 shares edges with 6 Li, 4 Er and 2 Y, and corners with 6 Y. Through its 6 Se, Li2 shares edges with 6 Li, 2 Er and 4 Y, and corners with 6 Er. Through its 6 Se, Er shares edges with 6 Li, 2 Er and 4 Y, and corners with 6 Li. Through its 6 Se, Y shares edges with 6 Li, 4 Er and 2 Y, and corners with 6 Li.", "No moments survive from a start with parallel spins.", "The band gap is indirect, from a point near k = (0, 0.05, 0) to the zone-boundary point k = (0.5, 0.5, −0.5). The least direct gap lies at Γ. Here k is in the reciprocal axes of the conventional cell."]}, "run_times": {"relaxation_and_ground_state": ["The learned potential PET-OMat, first guess at the structure, which DFT may not use (8 atoms): 10 s on 4 vCPUs (AMD EPYC).", "Our DFT code, r²SCAN single point, 2 runs (8 atoms): 25 s (54 k-points, spin-polarised) and 29 s (224 k-points) on 4 vCPUs (Intel Xeon).", "Our DFT code, r²SCAN relaxation (8 atoms, 54 k-points, 6 steps): 23 s on 4 vCPUs (Intel Xeon).", "Our DFT code, r²SCAN single point with band energies, 2 runs (8 atoms, 54 k-points): 13 s (bands at 25 k-points) and 33 s (bands at 124 k-points) on 4 vCPUs (Intel Xeon).", "Together these used 8.9 vCPU-minutes."]}}